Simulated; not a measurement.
{"formula": "SrAg7Zn5", "space_group": "Imm2", "property": "electric field gradients and quadrupole couplings", "method": {"name": "r²SCAN", "program": "dft", "known_error": "In our tests on 74 crystals, 83 quadrupole couplings of various elements lay typically 10% from the measured ones, and within 25% four times in five, though small ones can be far off."}, "notes": ["The gradients are for atoms at rest. Vzz is the tensor's principal value of largest size. A coupling is the size of eQVzz/h, for the isotope's tabulated quadrupole moment Q (Stone, IAEA, INDC(NDS)-0833, 2021). A site's number counts its element's sites in the structure's order."], "caution": "Some of these results are doubtful; see the notes after them.", "structure": {"cell": {"a": 5.206, "b": 9.328, "c": 9.384}, "sites": [["Sr", "2a", 0, 0, 0], ["Ag", "2a", 0, 0, 0.3476], ["Ag", "2a", 0, 0, 0.6488], ["Ag", "2b", 0, 0.5, 0.2783], ["Ag", "4d", 0, 0.2832, 0.5057], ["Ag", "4d", 0, 0.3506, 0.0024], ["Zn", "2b", 0, 0.5, 0.7344], ["Zn", "8e", 0.2502, 0.2531, 0.754]], "relaxed_in": "r²SCAN", "starting_structure": "a calculated one from the Alexandria database"}, "values": {"sites": {"Sr": {"Vzz_1e21_V_per_m2": 1.35, "asymmetry": 0.7, "isotope": "87Sr", "quadrupole_coupling_size_MHz": 9.93, "highest_NQR_line_MHz": 1.59}, "Ag1": {"Vzz_1e21_V_per_m2": 3.42, "asymmetry": 0.62}, "Ag2": {"Vzz_1e21_V_per_m2": 4.19, "asymmetry": 0.37}, "Ag3": {"Vzz_1e21_V_per_m2": -4.78, "asymmetry": 0.25}, "Ag4": {"Vzz_1e21_V_per_m2": -5.36, "asymmetry": 0.13}, "Ag5": {"Vzz_1e21_V_per_m2": 3.36, "asymmetry": 0.69}, "Zn1": {"Vzz_1e21_V_per_m2": -2.11, "asymmetry": 0.65, "Vzz_axis": "along b", "isotope": "67Zn", "quadrupole_coupling_size_MHz": 6.24, "highest_NQR_line_MHz": 1.75}, "Zn2": {"Vzz_1e21_V_per_m2": -1.56, "asymmetry": 0.48, "Vzz_axis": "at 29° to its shortest bond (to Zn)", "isotope": "67Zn", "quadrupole_coupling_size_MHz": 4.6, "highest_NQR_line_MHz": 1.32}}}, "ground_state": {"method": "r²SCAN", "program": "dft", "energy_above_hull_meV_per_atom": 9, "magnetic_order": "none"}, "notes_on_the_results": {"notes": ["At Zn2, a coarser mesh of k-points changes the gradient by 5%.", "At Sr, Ag1, Ag2, Ag3, Ag4 and Ag5, a coarser mesh of k-points may change the gradient by up to a quarter, or by 0.04 × 10²¹ V/m² where it is small."]}, "run_times": {"this_property": ["r²SCAN single point with electric field gradients, 2 runs (13 atoms): 24 s (384 k-points) and 41 s (864 k-points) on 16 vCPUs (AMD EPYC)."]}}